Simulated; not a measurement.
{"formula": "C12H36AlCl3O6S6", "space_group": "R-3", "property": "band gap", "method": {"name": "HSE06, without phonons or spin–orbit coupling, but for the values that name the coupling", "program": "dft", "known_error": "In our tests on crystals of molecules or rare-gas atoms, HSE06's gap was 2 to 4.6 eV narrower than our G₀W₀'s and 3.8 narrower than one measured band gap, though 0.3 above one edge of absorption."}, "notes": ["Coordinates of k are in the reciprocal axes of the conventional cell."], "structure": {"cell": {"a": 10.4, "c": 20.946}, "sites": [["Al", "3a", 0, 0, 0], ["H", "18f", 0.0376, 0.4147, 0.4794], ["H", "18f", 0.0449, 0.6119, 0.9597], ["H", "18f", 0.0164, 0.2052, 0.1831], ["H", "18f", 0.0198, 0.7714, 0.6803], ["H", "18f", 0.0438, 0.1871, 0.3915], ["H", "18f", 0.0381, 0.775, 0.4948], ["C", "18f", 0.0121, 0.2622, 0.3691], ["C", "18f", 0.0255, 0.2955, 0.153], ["O", "18f", 0.0327, 0.8687, 0.9491], ["S", "18f", 0.0532, 0.48, 0.7439], ["Cl", "3b", 0, 0, 0.5], ["Cl", "6c", 0, 0, 0.2502]], "relaxed_in": "r²SCAN+rVV10", "starting_structure": "a measured one from the Crystallography Open Database"}, "values": {"band_gap_eV": 5.47, "gap_type": "indirect, but nearly direct", "valence_top_at": "Γ", "conduction_bottom_at": "zone-boundary point k = (0, 0.5, 1)", "least_direct_gap_eV": 5.48, "least_direct_gap_at": "zone-boundary point k = (0, 0.5, 1)", "band_gap_with_spin_orbit_eV": 5.44}, "ground_state": {"method": "r²SCAN+rVV10", "program": "dft", "energy_above_hull_meV_per_atom": 134, "band_gap_eV": 4.42, "magnetic_order": "none"}, "notes_on_the_results": {"notes": ["The gap with spin–orbit coupling is HSE06's, less the 0.03 eV that the coupling takes from the gap in r²SCAN on this structure."]}, "run_times": {"this_property": ["HSE06 single point with band energies (64 atoms, 9 k-points, bands at 3 k-points): 71 s on 16 vCPUs (Intel Xeon).", "r²SCAN single point, 2 runs (64 atoms): 7 s (4×4×4 k-mesh) and 15 s (3×3×3 k-mesh) on 16 vCPUs.", "r²SCAN single point with band energies, 2 runs (64 atoms, 3×3×3 k-mesh): 6 s (bands at 11 k-points) and 10 s (bands at 28 k-points) on 16 vCPUs (AMD EPYC).", "r²SCAN+SOC single point with band energies (64 atoms, 3×3×3 k-mesh, with a search for the band edges over many further k-points): 18 s on 16 vCPUs (AMD EPYC).", "Together these used 34 vCPU-minutes.", "Of these, the runs added for a study of the band edges with spin–orbit coupling (methods run: r²SCAN, r²SCAN+SOC) used 15 vCPU-minutes.", "A calculation may also rest on runs that weren't added for it."]}}